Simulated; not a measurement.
{"material": "amorphous Si₆₂Ge₂₄B₁₄ oxide", "nominal_atomic_percent": {"B": 4.78, "Ge": 8.19, "O": 65.87, "Si": 21.16}, "how_its_cells_were_made": "The learned potential PET-MAD-S 1.6 cooled 6 melts of about 99 atoms (starting temperature 4400 to 4500 K) at 120 K/ps, with its pressure corrected to DFT's, to 45% of their starting temperature, and then to 300 K in a few ps. VASP, in r²SCAN+rVV10 without spin, then relaxed each glass's atoms and volume at 0 K. Springs kept the hot anions from pairing. So fast a quench leaves more disorder than a real glass has, and the composition may really crystallise or unmix.", "cell": "Number 3 of 6. One cell's values scatter about the glass's.", "atoms_in_the_cell": {"B": 4, "Ge": 8, "O": 64, "Si": 21}, "structure": {"method": "A learned potential's quench, last relaxed in r²SCAN+rVV10 by our DFT code.", "cubic_cell_side_angstrom": 11.179, "positions_angstrom": {"B": [[0.58, 7.05, 11.0], [3.83, 7.25, 1.61], [10.93, 5.18, 8.06], [2.77, 10.14, 4.19]], "Ge": [[6.39, 10.62, 1.89], [1.93, 4.1, 6.67], [1.56, 3.23, 3.86], [6.7, 7.01, 6.35], [6.22, 6.34, 1.34], [9.94, 9.06, 10.74], [8.99, 4.95, 1.81], [5.04, 3.24, 0.98]], "O": [[4.66, 2.16, 2.34], [1.49, 8.01, 10.67], [7.41, 0.8, 9.9], [7.81, 7.97, 7.3], [2.67, 3.71, 5.12], [0.04, 4.49, 9.2], [3.32, 7.04, 8.96], [6.82, 7.64, 4.72], [3.52, 3.28, 0.08], [0.94, 6.7, 4.22], [9.68, 5.89, 5.21], [5.24, 6.71, 7.19], [2.9, 7.4, 6.35], [8.42, 8.8, 9.96], [10.34, 5.64, 2.65], [5.04, 7.27, 2.28], [8.2, 3.5, 2.43], [8.91, 8.67, 3.2], [0.64, 5.25, 7.01], [0.16, 4.1, 4.44], [7.8, 6.19, 2.03], [4.11, 9.4, 7.42], [0.26, 8.27, 2.33], [8.24, 9.77, 5.42], [7.27, 0.92, 2.16], [3.44, 9.57, 9.89], [6.62, 7.01, 10.95], [5.24, 0.2, 8.61], [6.9, 9.48, 0.71], [9.71, 1.53, 3.03], [9.89, 1.66, 7.99], [3.92, 7.5, 0.27], [6.41, 2.85, 11.16], [9.7, 5.76, 7.86], [3.28, 4.9, 7.43], [2.43, 9.05, 3.46], [5.89, 8.97, 9.41], [3.34, 0.07, 3.61], [4.74, 10.93, 1.41], [0.72, 0.15, 7.64], [9.87, 9.92, 1.09], [7.4, 5.44, 6.38], [5.33, 4.85, 1.47], [10.84, 10.48, 3.58], [2.54, 10.07, 5.54], [2.12, 3.7, 2.3], [1.42, 8.94, 7.73], [2.64, 6.93, 2.2], [9.71, 4.58, 0.25], [10.04, 9.41, 7.28], [10.44, 7.4, 11.02], [10.55, 1.1, 5.56], [7.63, 10.48, 7.81], [1.14, 2.59, 7.09], [8.91, 1.97, 0.46], [2.45, 1.23, 1.31], [8.3, 3.22, 9.32], [6.49, 9.83, 3.43], [0.84, 3.12, 0.1], [9.04, 3.6, 6.63], [10.97, 9.95, 9.67], [7.2, 1.81, 7.48], [0.94, 5.76, 0.06], [1.08, 1.57, 3.72]], "Si": [[1.57, 7.72, 3.11], [8.97, 5.22, 6.5], [8.52, 1.94, 2.04], [2.2, 2.81, 0.91], [8.58, 2.61, 7.83], [3.75, 0.78, 2.19], [8.46, 9.41, 6.98], [0.04, 4.47, 10.82], [6.82, 0.53, 8.41], [10.88, 5.63, 4.16], [0.17, 9.89, 8.1], [11.18, 1.44, 7.03], [6.93, 8.56, 10.56], [10.82, 0.87, 3.99], [10.25, 9.34, 2.57], [7.62, 8.95, 4.17], [4.66, 9.87, 8.86], [2.7, 8.98, 6.73], [7.77, 2.25, 10.52], [3.03, 8.02, 10.21], [3.67, 6.48, 7.47]]}}, "density": {"method": "The volume that VASP's r²SCAN+rVV10 gave after the learned potential's quench.", "known_error": "It was 4% from the measured density (root mean square) in 45 oxide glasses and dense films.", "g_per_cm3": 2.66}, "thermal_conductivity": {"method": "Calculated by the harmonic theory of Allen and Feldman, in r²SCAN+rVV10 without spin, by our plane-wave PAW DFT code. That relaxed the cell's atoms again at its volume, to 0.003 eV/Å, and found its force constants by perturbation theory, at 500 eV and Γ. They were interpolated to 4×4×4 wavevectors, with the long-ranged forces of the Born charges. A mode's diffusivity sums its couplings to the others by the heat flux, and we gave that sum's delta function a Gaussian's standard deviation of 1.5 meV, which is four spacings of the lower half of the modes. The modes have Bose–Einstein statistics, and the structure is frozen at every temperature. Anharmonicity, the long free paths of sound waves, any electrons' heat and a film's interfaces are left out.", "known_error": "It usually reads low, and it failed its check on films. For about 55 bulk oxide glasses at room temperature, it gave a median 0.8 of the measured value, and 0.65 to 1.1 for eight in ten. About a quarter of those were measured as diffusivities, which we multiplied by our own heat capacities. For 19 oxide and nitride films the median was 0.8 too, but that range was 0.5 to 1.6, and it predicted the changes between one laboratory's films no better than assuming none. In–Zn and In–Ga–Zn oxides read 0.45 to 0.75, and no oxide of Hf or Zr could be checked. Other temperatures are nearly unchecked, and the cold values can be much lower still, as Si₃N₄'s was at 100 K.", "at_300_k_w_per_m_k": 0.741, "along_x_y_and_z_at_300_k_w_per_m_k": [0.769, 0.672, 0.783], "by_temperature_w_per_m_k": {"100 K": 0.419, "150 K": 0.55, "200 K": 0.636, "250 K": 0.696, "300 K": 0.741, "400 K": 0.805, "500 K": 0.845, "600 K": 0.872}}, "dielectric_response": {"method": "Perturbation theory in r²SCAN+rVV10 by our DFT code, on a shifted 2×2×2 mesh, with the ions' part from the harmonic modes at Γ. One soft mode can dominate that part in a cell.", "known_error": "These weren't themselves checked against measurements. In 356 oxide cells both constants were a median 2% above those of a method in VASP, whose static constant erred by about 25% against measured oxides. That one was 1.6 to 1.8 times too high for five of nine films with much La or Zr, and only 0.4 to 0.6 of the four highest measured constants, those of Nb₂O₅, SrTa₂O₆, LaLuO₃ and a bismuth borate.", "electronic_dielectric_constant": 2.31, "static_dielectric_constant": 4.3, "mean_born_charges_e": {"B": 2.24, "Ge": 3.24, "O": -1.62, "Si": 3.28}}, "run_times": ["r²SCAN+rVV10 relaxation, perturbation theory with a field and Allen–Feldman sums in our DFT code (97 atoms): 483 s on 16 vCPUs (AMD EPYC)."]}